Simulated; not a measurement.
{"formula": "Cr3Rh4Ga", "space_group": "I4/mmm", "property": "altermagnetism and spin splitting", "method": {"name": "r²SCAN", "program": "dft", "known_error": "Its classing of a given order agreed with a second analysis for all 137 antiferromagnets in our tests, so it is as sure as the calculated order and structure."}, "notes": ["The remaining notes are on the crystal's structure and ground state.", "r²SCAN puts the magnetic metals Cr, Fe and Co too low in energy beside many of their compounds, so one that has been made can seem unstable, most of all where that element is among its competing phases.", "r²SCAN can give a metal moments that are too large, or that the real one lacks, and can choose the wrong order.", "r²SCAN's large moments on Cr made several metals' volumes over 5% too large in our tests."], "values": {"is_altermagnet": false, "largest_spin_moment_within_a_sphere_μB": 2.92}, "structure": {"cell": {"a": 3.93, "c": 14.105}, "sites": [["Cr", "2a", 0, 0, 0], ["Cr", "4e", 0, 0, 0.2521], ["Rh", "8g", 0, 0.5, 0.1235], ["Ga", "2b", 0, 0, 0.5]], "relaxed_in": "r²SCAN", "starting_structure": "a calculated one from the Alexandria database"}, "ground_state": {"method": "r²SCAN", "program": "dft", "energy_above_hull_meV_per_atom": 29, "magnetic_order": "antiferromagnetic"}, "notes_on_the_results": {"notes": ["In the calculated order, spins are opposed in all of the Cr2–Cr2 pairs at 2.78 Å and in none of the Cr1–Cr2 pairs at 3.56 Å. An element's sites are numbered as they come in the structure. The real crystal's pattern can be another.", "It isn't an altermagnet, since a translation takes one spin's atoms to the other's, which makes the two spins' bands the same at every k-point. None of the orders that were searched is one."]}}